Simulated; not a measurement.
{"formula": "Rb2Se2", "space_group": "P-62m", "property": "point defect", "of": {"defect": "Cl on Se's site", "site": ["Se", "4h", "1/3", "2/3", 0.1969]}, "method": {"name": "r²SCAN+rVV10 supercell at one k-point, searched from several starting structures in PBEsol, corrected for its size, and set against HSE06's band edges", "program": "VASP 6.6.1, with our DFT code for the band edges and the permittivity, and pydefect 0.10.1 for the correction", "known_error": "Twenty donors' levels were 0.15 eV from measured ones on average, but the seven deeper than 0.1 eV were 0.4 off and the worst 1.4, and localised holes were up to 0.8 eV too deep; formation energies were 0.5 eV off for Schottky and Frenkel pairs, nearly all in halides, and a like calculation of neutral oxygen vacancies was 0.8 eV off."}, "notes": ["Charges from +1 to −1 were calculated, in a supercell of 48 atoms whose images lie 11.1 Å apart. There, at one mean-value k-point, away from Γ, VASP relaxed eleven defect structures with PBEsol, and then, with r²SCAN+rVV10, the best at each charge that the defect held. A relaxation stops, often at its first step in the second functional, once it is predicted to gain under 4 meV more in the first or 8 meV in the second, and that gain is counted. One that runs out of steps may have up to 50 meV left. The size correction (after Kumagai and Oba) uses a static permittivity of 4.7 to 6.8 by axis.", "Only the nearest neighbours are listed, so longer bonds may be left out.", "The remaining notes are on the crystal's structure and ground state.", "A real form can lie above another if it is made at high pressure or temperature. DFT can also misrank two forms, as r²SCAN puts rutile above anatase, and hcp Co above bcc.", "The gap in r²SCAN+rVV10 is typically 20 to 30% too narrow, by our tests."], "caution": "Some of these results are doubtful; see the notes after them.", "structure": {"cell": {"a": 9.272, "c": 6.145}, "sites": [["Rb", "3f", 0.3134, 0, 0], ["Rb", "3g", 0.6479, 0, 0.5], ["Se", "2e", 0, 0, 0.3045], ["Se", "4h", "1/3", "2/3", 0.1969]], "relaxed_in": "r²SCAN+rVV10", "starting_structure": "a calculated one from the Materials Project"}, "values": {"host_band_gap_eV": 1.87, "stable_charges": [1, 0, -1], "transition_levels": [{"charges": "+1/0", "above_valence_band_eV": null, "below_conduction_band_eV": null}, {"charges": "0/-1", "above_valence_band_eV": 1.04, "below_conduction_band_eV": 0.83, "kind": "hole localised at the defect"}], "formation_energy_with_fermi_level_at_valence_band_top_eV": {"+1": 0.57, "0": 0.59, "-1": 1.63}, "formation_energy_with_fermi_level_in_mid_gap_eV": 0.59, "growth_for_these_energies": {"favours_the_defect": "most", "chemical_potentials_from_elements_at_0_K_eV": {"Cl": -2.77, "Se": -0.42}, "in_equilibrium_with": ["solid RbCl from the Materials Project"]}, "unpaired_electrons": {"+1": 0, "0": 1, "-1": 0}, "capture_of_a_carrier": {"charge_before": 0, "captures": "electron", "zero_phonon_line_eV": 0.83, "relaxation_energy_eV": 0.56, "mean_phonon_energy_meV": 17, "huang_rhys_factor": 33.9, "classical_barrier_to_nonradiative_capture_eV": 0.03, "emission_peak_if_radiative_eV": null, "emission_width_at_300_K_eV": null}}, "ground_state": {"method": "r²SCAN+rVV10", "program": "our DFT code", "energy_above_hull_meV_per_atom": 14, "magnetic_order": "none"}, "notes_on_the_results": {"notes": ["Aligned by the mean electrostatic potential, HSE06's valence-band top lies 0.35 eV below r²SCAN+rVV10's, and its conduction-band bottom 0.36 eV above r²SCAN+rVV10's, whose gap is 1.17 eV with the supercell's settings. Unless it is said below, a deep level stays put while those edges move, so its depth changes by that edge's shift.", "The level (+1/0) isn't settled, since if the localised hole comes out too deep, it comes out too near the valence band. The crossing (+1/−1) doesn't depend on that, and lies 0.53 eV above the valence-band top. At the level (0/−1) the hole is localised on and around one Se (one with 6 Rb and 1 Se neighbours). Its energy is taken from the orbital that it empties, in the distorted cell with that orbital filled, since r²SCAN would spread it out, and moves with the valence-band top from r²SCAN to HSE06.", "At a charge of +1, it has 6 Rb at 3.29 to 3.41 Å and 2 Se at 3.62 to 3.70 Å, where Se had 2 Se at 2.42 to 3.73 Å and 6 Rb at 3.41 to 3.54 Å, and 3 Se atoms have moved 0.9 to 1.1 Å off their sites. At a charge of −1, it has 6 Rb at 3.34 to 3.41 Å and 2 Se at 3.46 to 3.55 Å, where Se had 1 Se at 2.42 Å and 5 Rb at 3.41 to 3.54 Å, and lies 0.4 Å off the site, and one Se atom has moved 0.8 Å away from the defect's site. At a charge of 0 the defect has the localised hole. 38% of its orbital is on one Se, with 49% in all on two more Se nearby. The first Se's bond to Se, of 2.66 Å, shortens by 0.02 Å, and its 6 bonds to Rb, of 3.39 to 3.44 Å, lengthen by between 0.07 and 0.14 Å. Another bond of 2.95 Å, between two Se, shortens by 0.29 Å.", "At a charge of 0 the defect can capture an electron from the conduction-band bottom, which frees 0.83 eV. The atoms then move, by 3.8 amu^½ Å in mass-weighted distance, and give 0.56 eV to phonons, so the emission peaks at 0.27 eV. Of that relaxation, 0.32 eV is the correction for the cell's size, mostly for the ions' polarisation beyond it. The motion and its forces are only those within the cell. By the forces that set off that motion, the phonons' mean energy is 17 meV, and so the Huang–Rhys factor is 34. That makes the band 0.23 eV wide at half its height in the cold, and 0.41 eV at 300 K. The two states' parabolas cross 0.03 eV up, which is the classical barrier to capture without light. Any error in HSE06's gap passes into these energies. Stiff modes rule the phonons' mean energy, so the Huang–Rhys factor is a lower bound. By these energies so much of what the capture frees goes to phonons that it would hardly give light, so its peak and width are only for information. In our tests in GaN, this method's emission peaks were 0.15 to 0.9 eV too low.", "At a charge of +1 at least one starting structure didn't settle, or rearranged the whole cell, and is left out. It didn't settle on every site, so a lower one may have been missed.", "By this method a hole also traps itself in the perfect crystal, by 0.23 eV, so no more than the rest of its depth binds it to the defect.", "These numbers aren't settled, and are only for information. Counted from the valence-band top, the runs put the level (+1/0) at 0.01 eV.", "Cl₂ is taken as no richer than at 1000 K and 1 bar, and all else is at 0 K. With the Fermi level less than 0.24 eV below the conduction-band bottom its energy is below zero, so it would form until it had pushed the Fermi level back.", "The remaining notes are on the crystal's structure and ground state.", "The crystal lies 14 meV per atom above another structure of this formula, one built by analogy with a form of RbTe, in space group Pbam."]}, "run_times": {"this_property": ["Our DFT code, r²SCAN single point, 2 runs (12 atoms): 17 s (36 k-points) and 27 s (96 k-points) on 4 vCPUs (AMD EPYC).", "Our DFT code, r²SCAN single point with band energies (12 atoms, 36 k-points, bands at 44 k-points): 20 s on 16 vCPUs (AMD EPYC).", "Our DFT code, r²SCAN single point with band energies, 2 runs (12 atoms, 36 k-points): 22 s (bands at 6 k-points) and 25 s (bands at 12 k-points) on 4 vCPUs (AMD EPYC).", "Our DFT code, HSE06 single point with band energies (12 atoms, 45 k-points, bands at 1 k-point): 81 s on 16 vCPUs (AMD EPYC).", "Our DFT code, r²SCAN single point with band energies (12 atoms, 80 k-points, bands at 4 k-points): 17 s on 4 vCPUs (AMD EPYC).", "Our DFT code, r²SCAN DFPT Γ-point phonons, permittivity and Born charges with their ground state (12 atoms, 45 k-points, further k-points of its own for the field's response): 79 s on 16 vCPUs (AMD EPYC).", "pydefect, finite-size charge corrections, 27 runs: 2 to 4 s each on 4 vCPUs (AMD EPYC), summing to 75 s.", "Its runs, timed or not, include those on the perfect crystal, and any on an element, but not those behind its hull of competing phases."]}}